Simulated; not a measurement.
{"formula": "BaW6O18", "space_group": "P6mm", "property": "band gap", "method": {"name": "HSE06, without phonons or spin–orbit coupling", "program": "dft", "known_error": "In our tests HSE06 closed several narrow gaps, of up to 0.3 eV, and an optical one of 0.75 eV. A zero can also be false where the real crystal has a lower symmetry."}, "notes": ["The calculation keeps the crystal's symmetry, so it could miss a gap that needs orbitals or charges to order, or atoms to pair.", "The remaining notes are on the crystal's structure and ground state.", "r²SCAN+U can choose the wrong magnetic order, or give one to a crystal that really has none."], "caution": "The crystal's structure or ground state is in some doubt; see the notes after the results.", "values": {"band_gap_eV": 0.0}, "structure": {"cell": {"a": 7.391, "c": 7.604}, "sites": [["Ba", "1a", 0, 0, 0.0181], ["W", "3c", 0.5, 0, 0.1784], ["W", "3c", 0.5, 0, 0.6771], ["O", "3c", 0.5, 0, 0.4253], ["O", "3c", 0.5, 0, 0.9281], ["O", "6e", 0.2086, 0.7914, 0.1731], ["O", "6e", 0.2121, 0.7879, 0.6793]], "relaxed_in": "r²SCAN+U (U = 3 eV on W)", "starting_structure": "a calculated one from the Materials Project"}, "ground_state": {"method": "r²SCAN+U", "program": "dft", "energy_above_hull_meV_per_atom": 18, "band_gap_eV": 0.0, "band_gap_with_spin_orbit_eV": 0.0, "magnetic_order": "ferromagnetic", "kind_of_order_is_decided_in_this_method": false}, "notes_on_the_results": {"notes": ["HSE06 loses the moments that r²SCAN+U has, so its result is for a state without any.", "The remaining notes are on the crystal's structure and ground state.", "Another structure of this formula, one from the Materials Project in space group C2/m, lies 17 meV per atom below the crystal.", "The magnetic order is undecided, since the lowest states are too close to rank with confidence.", "The ground state's Fermi level lies about 1.2 eV above a gap of about 1.1 eV, with 2 electrons between them for every 25 atoms.", "The crystal comes out as a metal with its U, which suits insulators: a U favours moments, and an order of charges or orbitals that would open a gap can be missed."]}, "run_times": {"this_property": ["HSE06 single point with band energies (25 atoms, 4×4×4 k-mesh, bands at 4 k-points, spin-polarised): 5.7 min on 16 vCPUs (Intel Xeon).", "HSE06 single point with band energies (25 atoms, 4×4×4 k-mesh, bands at 4 k-points, spin-polarised): 6.7 min on 32 vCPUs (Intel Xeon).", "PBEsol+U single point, 2 runs (25 atoms, 2×2×2 k-mesh, spin-polarised): 7 s each on 4 vCPUs (Intel Xeon).", "PBEsol+U search for the lowest filling of the orbitals (25 atoms, 2×2×2 k-mesh, spin-polarised, light settings): 11 s on 4 vCPUs (Intel Xeon).", "Together these used 5.1 vCPU-hours."]}}